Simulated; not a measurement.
{"formula": "Sr2In3", "space_group": "Fdd2", "property": "optical response and colour of a metal", "method": {"name": "r²SCAN", "program": "dft", "known_error": "In our tests on 21 metals, its reflectance near 633 nm missed the measured one by 4 percentage points in the median, but by 19 to 28 in copper, TiN and AuAl₂, and in an earlier test by 38 in VN."}, "notes": ["The spectrum is that of independent particles, without local fields or spin–orbit coupling. The free electrons' damping isn't calculated, but taken as 0.1 eV. The transitions between bands are smeared by 0.1 eV, and their lifetimes, which would smooth peaks and dips, are left out.", "A reflectance is a flat surface's at normal incidence, and the colour is that of its mirror reflection in daylight. They and ε are means over polarisations. The film is free-standing and has that mean ε, and the sunlight is AM1.5G. The sphere is far smaller than the wavelength, and a value for a range is a mean over photon energy.", "The lowest plasmon is taken as the first energy at which ε₁ rises through zero with an ε₂ under 2, or under 5 if that zero is sharp. The strongest peak of energy loss can lie far higher. Over 8 eV ε₁ often grazes zero, so the plasmon can be many eV wide, and another zero could have counted. Its energy hasn't been tested against measurement."], "structure": {"cell": {"a": 11.327, "b": 16.853, "c": 6.705}, "sites": [["Sr", "16b", 0.0783, 0.1973, 0], ["In", "8a", 0, 0, 0.1928], ["In", "16b", 0.0724, 0.1216, 0.5122]], "relaxed_in": "r²SCAN", "starting_structure": "a calculated one from the Alexandria database"}, "values": {"unscreened_plasma_energy_of_free_electrons_eV": 2.75, "least_unscreened_plasma_energy_over_polarisations_eV": 2.33, "polarisation_of_plasmon_and_onset": "along a", "lowest_plasmon_eV": 10.62, "interband_onset_eV": null, "reflectance_percent": {"450 nm": 50, "550 nm": 64, "633 nm": 66, "650 nm": 66}, "permittivity_at_633_nm": {"ε1": -9.1, "ε2": 19}, "interband_ε2": {"0.5 eV": 59, "0.75 eV": 39, "1 eV": 35, "1.25 eV": 37, "1.5 eV": 29, "2 eV": 18, "3 eV": 10, "5 eV": 4.0}, "plasmonic_quality_−ε1/ε2_at_633_nm": 0.48, "colour_CIELAB": {"L*": 83, "a*": 0, "b*": 10, "C*": 10}, "sunlight_absorbed_by_an_opaque_piece_percent": 39, "daylight_through_a_10_nm_film_percent": 30, "width_of_hyperbolic_range_eV": 0.0, "absorption_of_a_small_sphere_in_water_um2_per_um3": {"400 to 700 nm": 21, "700 to 1350 nm": 4.5}, "mean_interband_ε2_from_800_to_2500_nm": 38}, "ground_state": {"method": "r²SCAN", "program": "dft", "energy_above_hull_meV_per_atom": 46, "magnetic_order": "none"}, "notes_on_the_results": {"notes": ["The free electrons' plasma energy is 2.75 eV (3.3 along a, 2.3 along b and 2.5 along c). The plasmon is given for light polarised along a, where the crystal conducts best. That polarisation's ε₁ first rises through zero at 1.02 eV, but with an ε₂ of 34 that is too damped to count as a plasmon. The lowest zero that is sharp, or has little loss, is the plasmon at 10.62 eV.", "For light polarised along a, the ε₂ of the transitions between bands is already over 1 at 0.3 eV, the lowest energy that is looked at, so no onset is given. A clear window, in which it stays under 1 just above the plasmon, is looked for only where the plasmon lies under 5 eV.", "At 633 nm, by axis, ε is −14 + 15i along a, −13 + 18i along b and 0.26 + 23i along c. Depending on the polarisation, it reflects 71% along a, 69% along b and 56% along c, a contrast of 15 points.", "The absorption of a small sphere of it in water has no strong, clear peak between 0.5 and 5 eV, but rises to 132 μm² per μm³ by 5 eV. The sphere's plasmon needs ε₁ near −3.5 and a small ε₂.", "From 1.21 eV to 1.96 eV, ε₁ is negative for one polarisation and positive for another, and that is the widest of several such stretches. But to count as hyperbolic it has to be larger in size than ε₂ in both, and no such range is 0.05 eV wide. Within that stretch it comes nearest at 1.68 eV, where ε is −16 + 26i along a, −14 + 28i along b and 7.8 + 19i along c."]}, "run_times": {"this_property": ["r²SCAN single point with independent-particle optics (10 atoms, 192 k-points, 48-point k-mesh for the optics, 166 bands, k·p interpolation between the k-points): 2.4 min on 4 vCPUs (AMD EPYC)."]}}